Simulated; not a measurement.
{"formula": "Sr2Cu4AgGe3", "space_group": "P-4m2", "property": "plasma frequency and Fermi velocity", "method": {"name": "r²SCAN", "program": "The DFT code and BoltzTraP2 26.3.1", "known_error": "In our tests on 28 metals, its plasma frequencies missed the measured ones by 13% in the median and were mostly too high, most of all in the magnets Fe and FeSn, at 1.7 and 2.6 times the measured."}, "notes": ["BoltzTraP2 interpolated the bands from 126 irreducible k-points. The sums over the Fermi surface are at 300 K, without spin–orbit coupling. The plasma frequency is Drude's, unscreened. All electrons are taken to have one mean free path λ, which isn't calculated. Correlations that make electrons heavier are left out."], "values": {"plasma_frequency_eV": 4.27, "rms_fermi_velocity_1e5_m_per_s": 5.97, "resistivity_times_mean_free_path_1e-16_ohm_m2": 17.1, "lowest_plasma_frequency_eV": 2.25, "highest_plasma_frequency_eV": 4.98, "resistivity_times_mean_free_path_along_best_axis_1e-16_ohm_m2": 12.8, "resistivity_times_mean_free_path_along_worst_axis_1e-16_ohm_m2": 51.7}, "structure": {"cell": {"a": 4.32, "c": 10.041}, "sites": [["Sr", "2g", 0, 0.5, 0.244], ["Cu", "1a", 0, 0, 0], ["Cu", "1b", 0.5, 0.5, 0], ["Cu", "2g", 0, 0.5, 0.6335], ["Ag", "1c", 0.5, 0.5, 0.5], ["Ge", "1d", 0, 0, 0.5], ["Ge", "2g", 0, 0.5, 0.8761]], "relaxed_in": "r²SCAN", "starting_structure": "a calculated one from the Alexandria database"}, "ground_state": {"method": "r²SCAN", "program": "dft", "energy_above_hull_meV_per_atom": 63, "magnetic_order": "none"}, "notes_on_the_results": {"notes": ["The plasma frequency is 4.98 eV in the ab plane and 2.25 along c, with a root mean square of 4.27. On their own k-mesh, these sums have 0.37 states per eV and atom at the Fermi level.", "The resistivity times λ is 12.8 × 10⁻¹⁶ Ω m² in the ab plane and 51.7 along c, with a harmonic mean of 17.1."]}, "run_times": {"this_property": ["r²SCAN single point with band energies (10 atoms, 256 k-points, bands at 50 k-points): 29 s on 4 vCPUs (AMD EPYC).", "r²SCAN single point with band energies, 2 runs (10 atoms, 256 k-points): 15 s (bands at 126 k-points) and 31 s (bands at 320 k-points) on 16 vCPUs (AMD EPYC).", "BoltzTraP2, band interpolation and Boltzmann transport, 2 runs (10 atoms, 6 bands): 7 s (50 irreducible k-points) and 7 s (126 irreducible k-points) on 4 vCPUs (AMD EPYC).", "Together these used 15 vCPU-minutes."]}}